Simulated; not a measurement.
{"formula": "Au8AlSn2", "space_group": "C2/m", "property": "electric field gradients and quadrupole couplings", "method": {"name": "r²SCAN", "program": "dft", "known_error": "These runs use's own PAW data, which differ from the ground state's."}, "notes": ["The gradients are for atoms at rest. Vzz is the tensor's principal value of largest size. A coupling is the size of eQVzz/h, for the isotope's tabulated quadrupole moment Q (Stone, IAEA, INDC(NDS)-0833, 2021). A site's number counts its element's sites in the structure's order.", "Spin–orbit coupling is left out, which can move the gradients at and beside Au and Sn. In our tests it moved some heavy elements' by next to nothing, and Bi's in Bi₂Se₃ by over half."], "caution": "Some of these results are doubtful; see the notes after them.", "values": {"sites": {"Au1": {"Vzz_1e21_V_per_m2": 15.8, "asymmetry": 0.25, "Vzz_axis": "at 24° to its shortest bond (to Al)", "isotope": "197Au", "quadrupole_coupling_size_MHz": 209, "highest_NQR_line_MHz": 105}, "Au2": {"Vzz_1e21_V_per_m2": 11.2, "asymmetry": 0.05, "Vzz_axis": "at 78° to its shortest bond (to Al)", "isotope": "197Au", "quadrupole_coupling_size_MHz": 148, "highest_NQR_line_MHz": 74.0}, "Au3": {"Vzz_1e21_V_per_m2": 6.23, "asymmetry": 0.59, "Vzz_axis": "along c", "isotope": "197Au", "quadrupole_coupling_size_MHz": 82.4, "highest_NQR_line_MHz": 43.5}, "Au4": {"Vzz_1e21_V_per_m2": 14.2, "asymmetry": 0.19, "Vzz_axis": "along c", "isotope": "197Au", "quadrupole_coupling_size_MHz": 188, "highest_NQR_line_MHz": 94.5}, "Al": {"Vzz_1e21_V_per_m2": -1.6, "asymmetry": 0.79, "isotope": "27Al", "quadrupole_coupling_size_MHz": 5.69, "highest_NQR_line_MHz": 1.56}, "Sn": {"Vzz_1e21_V_per_m2": 7.67, "asymmetry": 0.22}}}, "structure": {"cell": {"a": 14.149, "b": 4.23, "c": 7.366, "beta": 100.13}, "sites": [["Au", "4i", 0.1249, 0, 0.7839], ["Au", "4i", 0.1515, 0, 0.2882], ["Au", "4i", 0.3156, 0, 0.9551], ["Au", "4i", 0.4899, 0, 0.7824], ["Al", "2a", 0, 0, 0], ["Sn", "4i", 0.3461, 0, 0.4503]], "relaxed_in": "r²SCAN", "starting_structure": "a calculated one from the Alexandria database"}, "ground_state": {"method": "r²SCAN", "program": "dft", "energy_above_hull_meV_per_atom": 63, "magnetic_order": "none"}, "notes_on_the_results": {"notes": ["By Löwdin's projections in the DFT code, Au1's d orbitals hold 9.68 electrons, and dxy + dx²−y² − (dxz + dyz)/2 − dz² is +0.04, with z along the axis of Vzz; Au2's d orbitals hold 9.67 electrons, and dxy + dx²−y² − (dxz + dyz)/2 − dz² is −0.05, with z along the axis of Vzz; Au4's d orbitals hold 9.68 electrons, and dxy + dx²−y² − (dxz + dyz)/2 − dz² is −0.01, with z along the axis of Vzz. These counts move charge from anions to cations, so they compare only between sites with like neighbours, and to about 0.03 electron. A positive imbalance makes Vzz more positive, but uneven p orbitals, which aren't counted, often outweigh it.", "The gradient at Au1, Au2, Au3 and Au4 is less sure than the known error says. Those of linear gold(I) were 11 to 38% too small, and those of square-planar gold(III) up to 1.9 mm/s off, most of all where the measured one is near zero.", "At Al and Sn, a coarser mesh of k-points may change the gradient by up to a quarter, or by 0.04 × 10²¹ V/m² where it is small."]}, "run_times": {"this_property": ["r²SCAN single point with electric field gradients (11 atoms, 972 k-points): 81 s on 16 vCPUs (Intel Xeon).", "r²SCAN single point with electric field gradients on a coarser k-mesh as a check (11 atoms, 432 k-points): 26 s on 4 vCPUs (AMD EPYC).", "r²SCAN single point (11 atoms, 432 k-points): 30 s on 16 vCPUs (Intel Xeon).", "Together these used 31 vCPU-minutes."]}}